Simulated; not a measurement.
{"formula": "Rb2KPuF6", "space_group": "P2_1/c", "property": "effective masses", "method": {"name": "r²SCAN without spin–orbit coupling or phonons, as the bare bands' conductivity masses, averaged over each edge's carriers at 300 K", "program": "The DFT code and BoltzTraP2 26.3.1"}, "notes": ["A carrier's mass is the harmonic mean over directions.", "The distance to the next band is the least at one k-point, among the states within 0.1 eV of the edge.", "A density-of-states mass is that of one band with both spins which would hold as many carriers.", "The moments are held in their order, which a real crystal may have lost at 300 K. Another order, even of nearly the same energy, can halve or double a heavy mass.", "Values are capped at 50 mₑ. A heavier mass is only rough, and the interpolation's noise can make it far too light.", "In reality an actinide's 5f bands are much changed by spin–orbit coupling and by correlation, which are left out, so the figures for any edge that is made of them are only a rough guide.", "Coordinates of k are in the reciprocal axes of the conventional cell.", "The remaining notes are on the crystal's structure and ground state.", "A partly filled 5f shell has several states in r²SCAN, and a calculation can end in one that is up to 0.1 eV per atom above the lowest, with another gap and another ranking of the magnetic orders.", "r²SCAN puts the filled 5f levels of plutonium too high and the empty ones too low, so the real gap may be much wider than r²SCAN's, as it was by 1.5 to 2 eV in our tests of three dioxides.", "With spin–orbit coupling a gap in r²SCAN is usually too narrow, so it needn't be nearer the real one than the gap without.", "r²SCAN can choose the wrong magnetic order, or give one to a crystal that really has none."], "caution": "Some of these results are doubtful; see the notes after them.", "values": {"electron_mass_mₑ": "over 50", "electron_masses_by_direction_mₑ": {"at 3° from a": "over 50", "along b": "over 50", "at 3° from the normal to the ab plane": "over 50"}, "electron_density_of_states_mass_mₑ": 32, "effective_density_of_conduction_states_at_300_K_per_cm3": 4.5e+21, "conduction_bottom_at": "zone-boundary point k = (0, 0.5, 0.5)", "distance_to_the_next_conduction_band_of_its_spin_eV": 0.0, "distance_to_the_conduction_bottom_of_the_other_spin_eV": 0.57, "hole_mass_mₑ": "over 50", "hole_masses_by_direction_mₑ": {"at 9° from c": "over 50", "along b": "over 50", "at 9° from the normal to the bc plane": "over 50"}, "hole_density_of_states_mass_mₑ": 28, "effective_density_of_valence_states_at_300_K_per_cm3": 3.7e+21, "valence_top_at": "Γ", "distance_to_the_next_valence_band_of_its_spin_eV": 0.0, "distance_to_the_valence_top_of_the_other_spin_eV": "over 3"}, "structure": {"cell": {"a": 6.56, "b": 6.774, "c": 11.381, "beta": 124.69}, "sites": [["Rb", "4e", 0.2312, 0.0495, 0.7492], ["K", "2a", 0, 0, 0], ["Pu", "2d", 0.5, 0, 0.5], ["F", "4e", 0.1735, 0.1923, 0.4465], ["F", "4e", 0.2515, 0.7301, 0.4386], ["F", "4e", 0.3733, 0.0509, 0.2664]], "relaxed_in": "r²SCAN", "starting_structure": "a calculated one from the Alexandria database"}, "ground_state": {"method": "r²SCAN", "program": "dft", "energy_above_hull_meV_per_atom": 29, "magnetic_order": "ferromagnetic", "kind_of_order_is_decided_in_this_method": false}, "notes_on_the_results": {"notes": ["The conduction band comes within 0.02 eV of its bottom at Γ too.", "Electrons, whose edge lies at the zone-boundary point k = (0, 0.5, 0.5): 290 mₑ at 3° from a, 380 along b and 2600 at 3° from the normal to the ab plane, with a harmonic mean of 470. Their band comes within 0.02 eV of that edge at Γ, where the gap counts as direct. Their density-of-states mass, that of one band with both spins which would hold as many carriers as all their valleys do, is 31.8 mₑ. Two bands of one spin meet at the edge, to within 5 meV. The other spin's edge lies about 0.57 eV higher.", "Holes, whose edge lies at Γ: 1400 mₑ at 9° from c, 3700 along b and 5400 at 9° from the normal to the bc plane, with a harmonic mean of 2600. Their density-of-states mass, that of one band with both spins which would hold as many carriers as all their valleys do, is 28.0 mₑ. At the edge's own wavevector, the next band of its spin lies 0.01 eV lower. Among the states within 0.1 eV of the edge, that vertical distance falls to zero. The other spin's edge lies about 5.02 eV lower.", "The gap of these bands, 1.42 eV, is well under HSE06's, 3.63, so their edges may be other states than the real ones, or have other shapes.", "The interpolation failed our checks on a uniform k-mesh of 140 points, so these masses are from one of 350, with any finer points near the band edges.", "The remaining notes are on the crystal's structure and ground state.", "The ground state's moments on plutonium are the spins alone, without the orbital moments that spin–orbit coupling brings. The real moments on plutonium, and their order, may be quite different, or they may vanish.", "The magnetic order is undecided, since the lowest states are too close to rank with confidence."], "on_the_method": {"known_error": "We have no test on magnets or on bands as narrow as its electrons' and holes', whose masses depend strongly on the functional, and whose real carriers often hop as small polarons."}}, "run_times": {"this_property": ["r²SCAN single point with band energies, 9 runs (20 atoms, 96 k-points, spin-polarised): from 70 s (bands at 104 k-points) to 4.1 min (bands at 320 k-points) on 16 vCPUs, summing to 23 min.", "BoltzTraP2, band interpolation and Boltzmann transport, 2 runs (20 atoms, 13 bands): 4 s (50 irreducible k-points) and 4 s (146 irreducible k-points) on 4 vCPUs (AMD EPYC).", "Together these used 6.2 vCPU-hours."]}}